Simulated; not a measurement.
{"formula": "LiVFeSi", "space_group": "F-43m", "property": "orbital make-up of the electronic states", "method": {"name": "r²SCAN, with Löwdin's projections of the states", "program": "our DFT code", "known_error": "In our tests on 61 crystals, our DFT code and VASP agreed within 0.05 eV on a centre and 1 point on a share nine times in ten, but another choice of orbitals often changes a share by 10 to 60% of itself, and typically moves a centre by 0.1 eV, or by 0.3 for an early metal's d and 0.7 for a metal's p."}, "notes": ["Our DFT code projects the states on free atoms' orbitals, made orthogonal by Löwdin's method, and our own script averages over energy, so counts and shares are approximate.", "A shell's centre is the mean energy of the middle 80% of its filled states, over all its element's atoms, and its marks are the means around their 10% and 90% points. Its count includes its share of the bonds, so a formally empty shell has one too.", "Energies are from the valence-band top, and states are counted down to −12 eV, or −17 for V 3d and Si 3p. A shell may have gaps between its marks, so its centre is a mean and needn't be a level. Weight in a distant band can pull a mark far out, and the centre too.", "The shares of the highest filled and the lowest empty state are means over any states that are degenerate with them. Those within 0.3 eV can differ, since a flatter band nearby can outweigh that state.", "The rest of the states lies in shells that aren't named, such as most elements' outer s, or in no orbital, as between the atoms. Most metals' empty p shells aren't projected on, so their neighbours' counts and shares take in part of that weight.", "The remaining notes are on the crystal's structure and ground state.", "r²SCAN puts the magnetic metals Cr, Fe and Co too low in energy beside many of their compounds, so one that has been made can seem unstable, most of all where that element is among its competing phases.", "In an intermetallic compound, boride, carbide or silicide of a transition metal, the gap in r²SCAN can be too wide as well as too narrow."], "values": {"filled_shells": {"V 3d": {"electrons_per_atom": 4.0, "centre_eV": -1.72, "lower_mark_eV": -4.1, "upper_mark_eV": -0.6}, "Fe 3d": {"electrons_per_atom": 7.1, "centre_eV": -1.66, "lower_mark_eV": -3.6, "upper_mark_eV": -0.6}, "Si 3p": {"electrons_per_atom": 3.4, "centre_eV": -3.51, "lower_mark_eV": -5.1, "upper_mark_eV": -1.0}}, "shares_within_0.3_eV_of_the_valence_band_top_percent": {"Fe 3d": 51, "V 3d": 27, "Si 3p": 13, "the rest": 9}, "shares_within_0.3_eV_of_the_conduction_band_bottom_percent": {"V 3d": 89, "Fe 3d": 5, "Si 3p": 2, "the rest": 4}, "shares_of_the_highest_filled_state_percent": {"Fe 3d": 55, "V 3d": 25, "Si 3p": 9, "the rest": 11}, "shares_of_the_lowest_empty_state_percent": {"V 3d": 97, "the rest": 3}}, "structure": {"cell": {"a": 5.582}, "sites": [["Li", "4a", 0, 0, 0], ["V", "4c", 0.25, 0.25, 0.25], ["Fe", "4b", 0.5, 0.5, 0.5], ["Si", "4d", 0.75, 0.75, 0.75]], "relaxed_in": "r²SCAN", "starting_structure": "a calculated one from the Open Quantum Materials Database"}, "ground_state": {"method": "r²SCAN", "program": "our DFT code", "energy_above_hull_meV_per_atom": 47, "magnetic_order": "none"}, "run_times": {"this_property": ["Our DFT code, r²SCAN single point with density of states (4 atoms, 9×9×9 k-mesh, 17×17×17 k-mesh for the density of states): 16 s on 4 vCPUs (Intel Xeon)."]}}